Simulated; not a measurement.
{"formula": "La4Ru2In5", "space_group": "P2/m", "property": "optical response and colour of a metal", "method": {"name": "r²SCAN", "program": "dft", "known_error": "In our tests on 21 metals, its reflectance near 633 nm missed the measured one by 4 percentage points in the median, but by 19 to 28 in copper, TiN and AuAl₂, and in an earlier test by 38 in VN."}, "notes": ["The spectrum is that of independent particles, without local fields or spin–orbit coupling. The free electrons' damping isn't calculated, but taken as 0.1 eV. The transitions between bands are smeared by 0.1 eV, and their lifetimes, which would smooth peaks and dips, are left out.", "A reflectance is a flat surface's at normal incidence, and the colour is that of its mirror reflection in daylight. They and ε are means over polarisations. The film is free-standing and has that mean ε, and the sunlight is AM1.5G. The sphere is far smaller than the wavelength, and a value for a range is a mean over photon energy.", "r²SCAN misplaces the f levels of La, so the transitions from or to them are unreliable.", "The lowest plasmon is taken as the first energy at which ε₁ rises through zero with an ε₂ under 2, or under 5 if that zero is sharp. The strongest peak of energy loss can lie far higher. Over 8 eV ε₁ often grazes zero, so the plasmon can be many eV wide, and another zero could have counted. Its energy hasn't been tested against measurement."], "values": {"unscreened_plasma_energy_of_free_electrons_eV": 3.21, "least_unscreened_plasma_energy_over_polarisations_eV": 2.72, "polarisation_of_plasmon_and_onset": "in the direction in which the crystal conducts best", "lowest_plasmon_eV": 12.1, "interband_onset_eV": null, "reflectance_percent": {"450 nm": 52, "550 nm": 56, "633 nm": 60, "650 nm": 61}, "permittivity_at_633_nm": {"ε1": -6.5, "ε2": 18}, "interband_ε2": {"0.5 eV": 96, "0.75 eV": 59, "1 eV": 40, "1.25 eV": 31, "1.5 eV": 26, "2 eV": 17, "3 eV": 12, "5 eV": 6.8}, "plasmonic_quality_−ε1/ε2_at_633_nm": 0.37, "colour_CIELAB": {"L*": 80, "a*": 2, "b*": 4, "C*": 5}, "sunlight_absorbed_by_an_opaque_piece_percent": 38, "daylight_through_a_10_nm_film_percent": 28, "width_of_hyperbolic_range_eV": 0.0, "absorption_of_a_small_sphere_in_water_um2_per_um3": {"400 to 700 nm": 19, "700 to 1350 nm": 4.8}, "mean_interband_ε2_from_800_to_2500_nm": 46}, "structure": {"cell": {"a": 7.89, "b": 3.904, "c": 9.76, "beta": 93.24}, "sites": [["La", "2m", 0.2875, 0, 0.5525], ["La", "2m", 0.3311, 0, 0.156], ["Ru", "2n", 0.4172, 0.5, 0.3483], ["In", "1b", 0, 0.5, 0], ["In", "2n", 0.0485, 0.5, 0.3243], ["In", "2n", 0.3137, 0.5, 0.8413]], "relaxed_in": "r²SCAN", "starting_structure": "a calculated one from the Alexandria database"}, "ground_state": {"method": "r²SCAN", "program": "dft", "energy_above_hull_meV_per_atom": 114, "magnetic_order": "none"}, "notes_on_the_results": {"notes": ["The free electrons' plasma energy is 3.21 eV (3.9 along b, 2.9 at 28° from c and 2.7 at 31° from a). The plasmon is given for light polarised in the direction in which the crystal conducts best. With the transitions between bands, the lowest plasmon lies at 12.10 eV, where that polarisation's ε₁ rises through zero and ε₂, with the free electrons' part, is 0.50.", "For light polarised in the direction in which the crystal conducts best, the ε₂ of the transitions between bands is already over 1 at 0.3 eV, the lowest energy that is looked at, so no onset is given. A clear window, in which it stays under 1 just above the plasmon, is looked for only where the plasmon lies under 5 eV.", "At 633 nm, depending on the polarisation, the reflectance runs from 56 to 64%, a contrast of 8 points.", "The absorption of a small sphere of it in water has no strong, clear peak between 0.5 and 5 eV, but rises to 77 μm² per μm³ by 5 eV. The sphere's plasmon needs ε₁ near −3.5 and a small ε₂."]}, "run_times": {"this_property": ["r²SCAN single point with independent-particle optics (11 atoms, 216 k-points, 108-point k-mesh for the optics, 213 bands, k·p interpolation between the k-points): 66 s on 16 vCPUs (AMD EPYC)."]}}